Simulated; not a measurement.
{"formula": "MnAgAu6", "space_group": "Amm2", "property": "plasma frequency and Fermi velocity", "method": {"name": "r²SCAN", "program": "The DFT code and BoltzTraP2 26.3.1", "known_error": "In our tests on 28 metals, its plasma frequencies missed the measured ones by 13% in the median and were mostly too high, most of all in the magnets Fe and FeSn, at 1.7 and 2.6 times the measured."}, "notes": ["BoltzTraP2 interpolated the bands from 2254 irreducible k-points. The sums over the Fermi surface are at 300 K, without spin–orbit coupling. The plasma frequency is Drude's, unscreened. All electrons are taken to have one mean free path λ, which isn't calculated. Correlations that make electrons heavier are left out.", "These are the figures of the magnetic order that is given, and can change much with that order.", "The remaining notes are on the crystal's structure and ground state.", "r²SCAN can give a metal moments that are too large, or that the real one lacks, and can choose the wrong order."], "structure": {"cell": {"a": 4.748, "b": 5.866, "c": 9.952}, "sites": [["Mn", "2a", 0, 0, 0], ["Ag", "2a", 0, 0, 0.5003], ["Au", "2b", 0.5, 0, 0.1658], ["Au", "2b", 0.5, 0, 0.6674], ["Au", "4d", 0, 0.2502, 0.7509], ["Au", "4e", 0.5, 0.2472, 0.9194]], "relaxed_in": "r²SCAN", "starting_structure": "a calculated one from the Alexandria database"}, "values": {"plasma_frequency_eV": 6.21, "rms_fermi_velocity_1e5_m_per_s": 8.9, "resistivity_times_mean_free_path_1e-16_ohm_m2": 11.9, "lowest_plasma_frequency_eV": 5.46, "highest_plasma_frequency_eV": 6.75, "resistivity_times_mean_free_path_along_best_axis_1e-16_ohm_m2": 10.6, "resistivity_times_mean_free_path_along_worst_axis_1e-16_ohm_m2": 14.7}, "ground_state": {"method": "r²SCAN", "program": "dft", "energy_above_hull_meV_per_atom": 59, "magnetic_order": "antiferromagnetic"}, "notes_on_the_results": {"notes": ["The plasma frequency is 6.75 eV along a, 6.35 along b and 5.46 along c, with a root mean square of 6.21. On their own k-mesh, these sums have 0.32 states per eV and atom at the Fermi level.", "The resistivity times λ is 10.6 × 10⁻¹⁶ Ω m² along a, 11.1 along b and 14.7 along c, with a harmonic mean of 11.9."]}, "run_times": {"this_property": ["r²SCAN single point with band energies, 24 runs (16 atoms, 336 k-points, spin-polarised): from 42 s (bands at 60 k-points) to 3.6 min (bands at 282 k-points) on 16 vCPUs, summing to 36 min.", "BoltzTraP2, band interpolation and Boltzmann transport, 5 runs (16 atoms): from 11 s (14 bands, 60 irreducible k-points) to 41 s (16 bands, 2,254 irreducible k-points) on 4 vCPUs (Intel Xeon), summing to 1.8 min.", "Together these used 9.6 vCPU-hours."]}}